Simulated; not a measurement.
{"formula": "Rb2MgPa2Se6", "space_group": "C2/m", "property": "band gap", "method": {"name": "HSE06, without phonons or spin–orbit coupling", "program": "dft", "known_error": "We have no test on such magnets, and in our tests on four magnetic dioxides of actinides HSE06 missed the measured gap by 0.3 eV on average."}, "notes": ["Whether the gap is direct is judged in the zone of the magnetic cell, which is twice as large as the crystal's primitive cell and folds its bands.", "Spin–orbit coupling, which is left out, splits a partly filled f shell, and may change this gap markedly.", "The remaining notes are on the crystal's structure and ground state.", "Few compounds of Pa have been made, so a missing competing phase is likelier than usual.", "A partly filled 5f shell has several states in r²SCAN, and a calculation can end in one that is up to 0.1 eV per atom above the lowest, with another gap and another ranking of the magnetic orders.", "r²SCAN puts the filled 5f levels of protactinium too high and the empty ones too low, so the real gap may be much wider than r²SCAN's.", "r²SCAN+rVV10 can choose the wrong magnetic order, or give one to a crystal that really has none."], "caution": "The crystal's structure or ground state is in some doubt; see the notes after the results.", "values": {"band_gap_eV": 2.17, "gap_type": "direct", "least_direct_gap_eV": 2.17, "band_gap_with_spin_orbit_eV": null}, "structure": {"cell": {"a": 7.187, "b": 12.415, "c": 8.399, "beta": 106.48}, "sites": [["Rb", "4g", 0, 0.166, 0], ["Mg", "2c", 0, 0, 0.5], ["Pa", "4h", 0, 0.3334, 0.5], ["Se", "4i", 0.2622, 0, 0.3087], ["Se", "8j", 0.2296, 0.1645, 0.6938]], "relaxed_in": "r²SCAN+rVV10", "starting_structure": "a calculated one from the Alexandria database"}, "ground_state": {"method": "r²SCAN+rVV10", "program": "dft", "energy_above_hull_meV_per_atom": 30, "band_gap_eV": 0.66, "band_gap_with_spin_orbit_eV": 0.51, "magnetic_order": "antiferromagnetic"}, "notes_on_the_results": {"notes": ["HSE06 with spin–orbit coupling isn't set up here for magnets. The change that the coupling makes in r²SCAN+rVV10 would leave a gap of 2.02 eV, but what it does to this partly filled shell there needn't hold in HSE06.", "The remaining notes are on the crystal's structure and ground state.", "The ground state's moments on protactinium are the spins alone, without the orbital moments that spin–orbit coupling brings. The real moments on protactinium, and their order, may be quite different, or they may vanish.", "The ground state's band edges weren't searched for again with spin–orbit coupling, so its gap with that may be too wide."]}, "run_times": {"this_property": ["HSE06 single point with band energies, 2 runs (22 atoms, 12 k-points, bands at 6 k-points, spin-polarised): 13 to 15 min each on 32 vCPUs (Intel Xeon).", "PBEsol+U single point, 2 runs (22 atoms, 4 k-points, spin-polarised): 57 s to 2.3 min each on 4 vCPUs (Intel Xeon).", "PBEsol+U single point (22 atoms, 4 k-points, spin-polarised): 73 s on 16 vCPUs (Intel Xeon).", "PBEsol+U search for the lowest filling of the orbitals (22 atoms, 4 k-points, spin-polarised, light settings): 15 min on 4 vCPUs (Intel Xeon).", "Together these used 16 vCPU-hours."]}}